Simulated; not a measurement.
{"formula": "Sr2Rh3Ir", "space_group": "R-3m", "property": "magnetic moments under pressure", "method": {"name": "r²SCAN, from cells of slightly less and more volume with the shape and atoms relaxed, at 0 K", "program": "dft", "known_error": "In our tests of r²SCAN on three strongly magnetic metals, the net moment's fall with pressure was within 12% of the measured one in two of them, but three times too small in YFe₂, and in 29 crystals whose d ln m/d ln V was 1 or more, another meta-GGA found no magnetic order in half, and typically differed by a factor of two in the rest."}, "notes": ["The values leave out spin–orbit coupling.", "The remaining notes are on the crystal's structure and ground state.", "The magnetic orders were compared without spin–orbit coupling, which is strong on Ir, and can change which is lowest."], "caution": "The crystal's structure or ground state is in some doubt; see the notes after the results.", "structure": {"cell": {"a": 5.49, "c": 13.092}, "sites": [["Sr", "6c", 0, 0, 0.3744], ["Rh", "9d", 0.5, 0, 0.5], ["Ir", "3a", 0, 0, 0]], "relaxed_in": "r²SCAN", "starting_structure": "a calculated one from the Alexandria database"}, "values": {"log_moment_slope_with_log_volume": 3.34, "hydrostatic_bulk_modulus_GPa": 127}, "ground_state": {"method": "r²SCAN", "program": "dft", "energy_above_hull_meV_per_atom": 7, "magnetic_order": "ferromagnetic", "kind_of_order_is_decided_in_this_method": false}, "notes_on_the_results": {"notes": ["With 2% less and more volume (steps of 0.02 in ln V), and the shape and atoms relaxed, in the same magnetic order, the pressure changes by +2.66 and −2.42 GPa, which is a bulk modulus of 127 GPa. Each 1% of volume changes a by 0.36% and c by 0.27%.", "The integral of the spin density's size, which is 0.18 μB per atom, changes by −6.87% when squeezed and by +6.47% when stretched, so d ln m/d ln V is 3.34. The net moment changes by −0.053 and +0.049 μB per formula unit.", "The remaining notes are on the crystal's structure and ground state.", "The magnetic order is undecided, since the lowest states are too close to rank with confidence. DFT often gives a metal weak moments that the real one lacks, so this one's may not be real.", "Spin–orbit coupling takes the ground state's largest spin moment from 0.35 to 0.24 μB."]}, "run_times": {"this_property": ["r²SCAN relaxation in a fixed cell, 5 runs (6 atoms, 9×9×9 k-mesh, spin-polarised): from 9 s (1 step) to 16 s (3 steps) on 16 vCPUs (AMD EPYC), summing to 63 s."]}}